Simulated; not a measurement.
{"reaction": "[Ca(OMe)2]2 → 2 Ca(OMe)2", "what": "Splitting the dimer of dimethoxocalcium, in the gas", "ligands": {"OMe": "methoxo"}, "about": "Each species is calculated as one uncharged molecule in vacuum, in its lowest form found, whatever its form in a real solid, liquid or vapour. Molecules are chosen to fill series, and some have never been made.", "series": ["Splitting the dimer of M(OMe)2, in the gas", "Splitting the dimer of CaZ2, in the gas"], "method": {"program": "The DFT code, in Gaussian basis sets, with all electrons and scalar relativity (X2C).", "structures": "Shapes, conformers and spins were searched with the learned potential OrbMol-v2. The lowest few of each spin were then relaxed in PBE0-D3(BJ), which also gave the harmonic vibrations. That used x2c-TZVPPall on C and H, and the energies' basis on other atoms.", "energies": "Single points on those structures, each with a search for lower electronic states, in x2c-TZVPPall (quadruple zeta from K on) with added diffuse functions, and with no counterpoise correction. Open shells are unrestricted, and so is a singlet where that lowers it. Each species has the spin that is lowest in ωB97M-V, which is the main method. ωB97M(2) is a double hybrid.", "CCSD(T)": "On restricted Hartree–Fock orbitals, in x2c-TZVPPall, plus MP2's change on going to x2c-QZVPPall with added diffuse functions. Hf to Hg instead have cc-pwCVTZ-PP and cc-pwCVQZ-PP, with core potentials. The valence is correlated, with any shells just under it, and the rest is frozen. It isn't extrapolated to a complete basis.", "thermal_terms": "An ideal gas at 1 bar, of rigid rotors with PBE0-D3(BJ)'s unscaled harmonic vibrations. The entropy of modes under about 100 cm⁻¹ is damped by Grimme's formula. Only one conformer counts, so entropies and free energies of floppy molecules are rough. All the methods share these terms, and the spin–orbit shift.", "charges_and_bond_orders": "Intrinsic charges and spin populations come from the DFT code's own form of intrinsic atomic orbitals, and bond orders are Wiberg–Mayer indices in similar orbitals.", "spin_orbit_coupling": "Only degenerate radicals' first-order lowering is counted, from their PBE0 orbitals, or for a free atom from the DFT code's built-in PBE atom."}, "check_against_measurements": "This reaction counts as unchecked, as the check had too few cases like it. On 20 measured enthalpies of splitting dimers (halides of Li, Na, K, Al, Ga, In, Sn and Fe, and Al2Me6), ωB97M-V is off by a mean of 5 kJ/mol (3.1%), and passes the marks that were set beforehand.", "check_of_the_search": "Of 139 random reactions that were searched again, with 2.5 times the effort and other random starts, 0 of 263 species and 2 of 32 saddles came out over 4 kJ/mol lower. The largest fall in a barrier was 41 kJ/mol (13%). The reaction enthalpies moved by a mean of 0.1 kJ/mol (0.04%). That leaves out 1 whose repeat hadn't ended.", "products_less_reactants": {"enthalpy_at_298_K_kJ_per_mol": {"ωB97M-V": 232.6, "PBE0-D3(BJ)": 231.2, "r²SCAN-D4": 228.7, "ωB97M(2)": 236.2, "CCSD(T)": 244.8}, "its_parts_kJ_per_mol": {"ωB97M-V electronic energy": 238.3, "spin–orbit shift": 0.0, "PBE0-D3(BJ) zero-point energy": -4.0, "heating to 298 K": -1.6}, "ωB97M-V_Gibbs_energy_at_1_bar_kJ_per_mol": {"298 K": 182, "500 K": 145, "700 K": 107}, "D3(BJ)_dispersion's_part_of_PBE0's_value_kJ_per_mol": 13.2}, "ceilings_on_the_rate": {"method": "A rough ceiling, as no path was searched: the equilibrium constant, times the rate at which the two products would rejoin if every collision of hard spheres 5 Å across did so, and at most kT/h. A barrier to rejoining, a change of spin or the need to line up makes the real rate lower, perhaps by powers of ten. It's the forward rate alone, in the high-pressure limit, so a small molecule at a reactor's pressure can be far slower, and a surface far faster. The rates aren't checked against measurements, and an error of 10 kJ/mol changes one 8-fold at 300 °C. The methods share their entropies, whose error can be tenfold too, and isn't in the spread.", "200 °C": {"log10_of_the_rate_per_s": {"ωB97M-V": -7.1, "PBE0-D3(BJ)": -6.9, "r²SCAN-D4": -6.7, "ωB97M(2)": -7.5, "CCSD(T)": -8.4}, "spread_across_methods_in_powers_of_ten": 1.8, "in_ωB97M-V": {"set_by": "the products' parting", "ΔH_kJ_per_mol": 230, "log10_of_the_prefactor_of_exp(−ΔH/RT)_per_s": 18.3}}, "300 °C": {"log10_of_the_rate_per_s": {"ωB97M-V": -2.6, "PBE0-D3(BJ)": -2.4, "r²SCAN-D4": -2.2, "ωB97M(2)": -2.9, "CCSD(T)": -3.7}, "spread_across_methods_in_powers_of_ten": 1.5, "in_ωB97M-V": {"set_by": "the products' parting", "ΔH_kJ_per_mol": 228, "log10_of_the_prefactor_of_exp(−ΔH/RT)_per_s": 18.2}}, "400 °C": {"log10_of_the_rate_per_s": {"ωB97M-V": 0.6, "PBE0-D3(BJ)": 0.7, "r²SCAN-D4": 0.9, "ωB97M(2)": 0.4, "CCSD(T)": -0.3}, "spread_across_methods_in_powers_of_ten": 1.2, "in_ωB97M-V": {"set_by": "the products' parting", "ΔH_kJ_per_mol": 226, "log10_of_the_prefactor_of_exp(−ΔH/RT)_per_s": 18.2}}}, "species": [{"species": "[Ca(OMe)2]2", "name": "dimethoxocalcium dimer", "formula": "C4H12Ca2O4", "spin": "singlet", "starts_relaxed": {"by the learned potential": 72, "by DFT, until clearly higher": 2}, "in_PBE0-D3(BJ)": {"bonds_to_the_centre": [{"ligand": "OMe", "count": 2, "binds": "bridging", "distances_Å": {"Ca–O": [2.227, 2.231]}, "sum_of_those_bonds'_orders": 0.37, "ligand's_intrinsic_charge_e": -0.91}, {"ligand": "OMe", "count": 2, "distances_Å": {"Ca–O": 2.017}, "bond_order": 0.35, "relaxed_force_constant_N_per_m": 236, "ligand's_intrinsic_charge_e": -0.95}], "angles_degrees": {"O–Ca–O": [82, 138, 141]}, "distance_between_the_centres_Å": 3.372, "bond_order_between_the_centres": 0.0, "centre's_charge_e": {"intrinsic": 1.86, "Bader": 1.62}, "dipole_moment_D": 0.03, "highest_filled_level_eV": -6.37, "orbital_gap_eV": 5.18, "zero_point_energy_kJ_per_mol": 428.9, "entropy_at_298_K_J_per_mol_K": 594, "strongest_harmonic_infrared_bands_[cm⁻¹,km/mol]": [[476, 544], [1126, 496], [1205, 858], [2940, 437], [2979, 364]], "atoms_Å": "Ca 0.000 0.000 0.000; C 2.747 1.490 1.205; O 1.888 0.391 1.114; H 2.250 2.364 1.645; H 3.128 1.796 0.222; H 3.626 1.279 1.831; C -2.149 1.532 -2.133; O -1.277 0.911 -1.267; H -1.637 1.943 -3.017; H -2.678 2.374 -1.658; H -2.924 0.846 -2.508; Ca 2.077 -1.586 2.131; C -0.667 -3.078 0.921; O 0.192 -1.979 1.014; H -0.158 -3.964 0.518; H -1.082 -3.359 1.898; H -1.524 -2.880 0.260; C 4.213 -3.098 4.291; O 3.348 -2.487 3.412; H 5.008 -2.417 4.636; H 3.700 -3.465 5.194; H 4.718 -3.968 3.842"}}, {"species": "Ca(OMe)2", "name": "dimethoxocalcium", "formula": "C2H6CaO2", "spin": "singlet", "starts_relaxed": {"by the learned potential": 32, "by DFT, until clearly higher": 1}, "in_PBE0-D3(BJ)": {"bonds_to_the_centre": [{"ligand": "OMe", "count": 2, "distances_Å": {"Ca–O": 2.023}, "bond_order": 0.35, "relaxed_force_constant_N_per_m": 236, "ligand's_intrinsic_charge_e": -0.95}], "angles_degrees": {"O–Ca–O": [172]}, "centre's_charge_e": {"intrinsic": 1.91, "Bader": 1.63}, "dipole_moment_D": 0.78, "highest_filled_level_eV": -6.47, "orbital_gap_eV": 5.21, "zero_point_energy_kJ_per_mol": 212.4, "entropy_at_298_K_J_per_mol_K": 381, "strongest_harmonic_infrared_bands_[cm⁻¹,km/mol]": [[181, 188], [521, 288], [1193, 826], [2945, 389], [2988, 339]], "atoms_Å": "Ca 0.000 0.000 0.000; C -2.993 -0.298 1.587; O -1.791 -0.167 0.925; H -3.092 -1.277 2.079; H -3.120 0.464 2.372; H -3.853 -0.198 0.908; C 3.214 0.070 -1.110; O 1.904 0.051 -0.682; H 3.703 1.036 -0.909; H 3.824 -0.702 -0.617; H 3.298 -0.106 -2.194"}}], "notes_on_the_results": {"remarks": ["The dimer is bridged by 2 OMe."]}, "run_times": ["search over shapes, conformers and spins, with the learned potential OrbMol-v2, 2 runs (11 to 22 atoms): 30 to 231 s each on 4 vCPUs (AMD EPYC).", "PBE0-D3(BJ) relaxations and vibrations, in the DFT code (22 atoms): 267 s on 8 vCPUs (AMD EPYC).", "single points in four functionals, with PBE0's charges and bond orders, in the DFT code (22 atoms): 228 s on 8 vCPUs (AMD EPYC).", "PBE0-D3(BJ) relaxations and vibrations, in the DFT code (11 atoms): 114 s on 4 vCPUs (AMD EPYC).", "single points in four functionals, with PBE0's charges and bond orders, in the DFT code (11 atoms): 71 s on 4 vCPUs (AMD EPYC).", "CCSD(T) in a triple-zeta basis, and MP2 in a quadruple-zeta one, in the DFT code (22 atoms): 25 s on one H200.", "CCSD(T) in a triple-zeta basis, and MP2 in a quadruple-zeta one, in the DFT code (11 atoms): 21 s on 16 vCPUs (AMD EPYC)."]}